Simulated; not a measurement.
{"formula": "TaNiTe2", "space_group": "P2_1/c", "property": "relaxed structure and formation energy", "method": {"name": "r²SCAN+rVV10", "program": "dft", "known_error": "On layered crystals in our tests, it missed measured formation enthalpies by 0.08 eV per atom and volumes by 1.9% on average. Its competing phases and elements may have used any of our builds. Put on one zero, their energies agreed within 0.13 meV per atom in nine of ten, but about one magnetic run in fifty ended in another state."}, "notes": ["A learned potential took the relaxation's first steps, and DFT finished it. No distortion of lower symmetry was looked for, except any that an order of spins or orbitals brings, so the crystal may be unstable against one.", "The values with spin–orbit coupling rest on a further run, with no atom moved. All the others leave it out.", "The hull is built from a list of measured and predicted phases of these elements, in the same method. Most of those were relaxed by a learned potential and then loosely by DFT, which in a few left the potential's cell as it was.", "In our tests the cohesive energies of 22 transition metals missed by 0.4 eV per atom on average, and a compound carries its elements' errors in proportion.", "The states at the Fermi level are averaged over about 0.1 eV.", "A label such as Te1 counts that element's sites, in the structure's order.", "The formation energy is relative to ferromagnetic fcc Ni, bcc Ta and trigonal Te."], "values": {"formation_energy_eV_per_atom": -0.417, "energy_above_hull_meV_per_atom": 0, "cohesive_energy_eV_per_atom": 4.98, "band_gap_eV": 0.0, "states_at_fermi_level_per_eV_per_atom": 0.4, "unenhanced_sommerfeld_coefficient_mJ_per_K2_per_mol_of_atoms": 0.94, "density_g_per_cm3": 9.06, "volume_Å3_per_atom": 22.67, "magnetic_order": "none", "formation_energy_with_spin_orbit_eV_per_atom": -0.412, "band_gap_with_spin_orbit_eV": 0.0, "states_at_fermi_level_with_spin_orbit_per_eV_per_atom": 0.44, "dimensions_of_bonding": 2, "is_polar": false, "nearest_neighbours_Å": {"Ni–Ni": 2.48, "Ni–Te": 2.54, "Ni–Ta": 2.64}, "neighbours": {"Ni": "1 Ni at 2.48 Å, 4 Te (1 at 2.54, 1 at 2.55 and 2 at 2.58 Å) and 4 Ta at 2.64 to 2.90 Å", "Ta": "4 Ni at 2.64 to 2.90 Å, 5 Te at 2.77 to 3.13 Å and 3 Ta (2 at 3.21 and 1 at 3.22 Å) [1 more Te at 3.37 Å]", "Te1": "2 Ni at 2.58 Å and 3 Ta (1 at 2.77, 1 at 2.78 and 1 at 3.13 Å)", "Te2": "2 Ni at 2.54 and 2.55 Å and 2 Ta at 2.80 and 2.84 Å"}, "lowest_mixture_of_other_formulas": [{"formula": "Ta2Ni3Te5", "space_group": "Pnma", "share_of_atoms": 0.714, "formation_energy_eV_per_atom": -0.415, "structure_is_from": "the Materials Project"}, {"formula": "Ta2Te3", "space_group": "C2/m", "share_of_atoms": 0.238, "formation_energy_eV_per_atom": -0.417, "structure_is_from": "the Materials Project"}, {"formula": "TaNi3", "space_group": "I4/mmm", "share_of_atoms": 0.048, "formation_energy_eV_per_atom": -0.346, "structure_is_from": "the Materials Project"}], "energy_above_that_mixture_meV_per_atom": -4}, "structure": {"cell": {"a": 8.325, "b": 6.244, "c": 7.884, "beta": 117.76}, "sites": [["Ni", "4e", 0.1163, 0.1436, 0.0578], ["Ta", "4e", 0.0078, 0.5076, 0.8001], ["Te", "4e", 0.222, 0.75, 0.1216], ["Te", "4e", 0.3151, 0.2491, 0.9062]], "relaxed_in": "r²SCAN+rVV10", "before_relaxation": {"source": "a calculated one from the Open Quantum Materials Database", "space_group": "P2_1/c", "cell": {"a": 8.658, "b": 6.269, "c": 7.963, "beta": 116.93}, "sites": [["Ni", "4e", 0.1111, 0.1446, 0.0556], ["Ta", "4e", 0.0091, 0.5098, 0.7998], ["Te", "4e", 0.2147, 0.7476, 0.1216], ["Te", "4e", 0.3029, 0.2495, 0.9007]]}}, "notes_on_the_results": {"notes": ["Through its 4 Te, Ni shares edges with 1 Ni and 4 Ta, and corners with 2 Ni (Ni–Te–Ni 110°) and 2 Ta. Through its 5 Te, Ta shares edges with 4 Ni and 3 Ta, and corners with 2 Ni and 2 Ta (Ta–Te–Ta 115°).", "The strongest bonds, judged by their lengths, form layers, and the shortest contact between those is Te–Te at 3.92 Å.", "Another structure of this formula, one from the Materials Project in space group Pmna, is level with the crystal, and has nearly the same volume.", "No lower state came from starting with parallel or opposed spins."]}, "run_times": {"relaxation_and_ground_state": ["The learned potential PET-OMat, first guess at the structure, which DFT may not use (16 atoms): 10 s on 4 vCPUs (AMD EPYC).", "r²SCAN+rVV10 single point, 17 runs: from 4 s (16 atoms, 90 k-points, light settings) to 1.9 min (32 atoms, 48 k-points, spin-polarised, light settings) on 16 vCPUs, summing to 8.7 min.", "r²SCAN+rVV10 relaxation, 2 runs (16 atoms): 28 s (240 k-points, 2 steps) and 50 s (96 k-points, 10 steps) on 16 vCPUs (Intel Xeon).", "r²SCAN+rVV10 single point with band energies (16 atoms, 150 k-points, bands at 216 k-points): 44 s on 16 vCPUs (Intel Xeon).", "r²SCAN+rVV10 single point with density of states (16 atoms, 75 k-points, 600-point k-mesh for the density of states): 13 s on 16 vCPUs (AMD EPYC).", "r²SCAN+rVV10+SOC single point with density of states (16 atoms, 75 k-points, 600-point k-mesh for the density of states): 4.0 min on 16 vCPUs (Intel Xeon).", "Together these used 4.0 vCPU-hours."]}}